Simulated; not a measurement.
{"formula": "LaPdPtAl", "space_group": "R3m", "property": "orbital make-up of the electronic states", "method": {"name": "r²SCAN, with Löwdin's projections of the states", "program": "our DFT code", "known_error": "In our tests on 61 crystals, our DFT code and VASP agreed within 0.05 eV on a centre and 1 point on a share nine times in ten, but another choice of orbitals often changes a share by 10 to 60% of itself, and typically moves a centre by 0.1 eV, or by 0.3 for an early metal's d and 0.7 for a metal's p."}, "notes": ["Our DFT code projects the states on free atoms' orbitals, made orthogonal by Löwdin's method, and our own script averages over energy, so counts and shares are approximate.", "A shell's centre is the mean energy of the middle 80% of its filled states, over all its element's atoms, and its marks are the means around their 10% and 90% points. Its count includes its share of the bonds, so a formally empty shell has one too.", "Energies are from the Fermi level, and states are counted down to −12 eV, or −17 for La 5d and Al 3p. A shell may have gaps between its marks, so its centre is a mean and needn't be a level. Weight in a distant band can pull a mark far out, and the centre too.", "Densities of states are of both spins, and are converged to about 5%, except beside narrow peaks and in dips. Those at the Fermi level are averaged over about 0.1 eV, so beside a steep edge they take in its tail.", "The rest of the states lies in shells that aren't named, such as most elements' outer s, or in no orbital, as between the atoms. Most metals' empty p shells aren't projected on, so their neighbours' counts and shares take in part of that weight.", "The d shell of La is wide enough to take in part of the neighbours' states, so its weight in the filled states and at the Fermi level can be too high.", "The f shell of La is empty in the free atom, so its count is mixed in from other states, and its weight in the filled states and at the Fermi level depends much on the projection.", "These states are calculated without spin–orbit coupling, which would split Pt 5d."], "values": {"filled_shells": {"La 5d": {"electrons_per_atom": 2.0, "centre_eV": -2.69, "lower_mark_eV": -5.9, "upper_mark_eV": -0.4}, "La 4f": {"electrons_per_atom": 0.2, "centre_eV": -2.28, "lower_mark_eV": -4.8, "upper_mark_eV": -0.3}, "Pd 4d": {"electrons_per_atom": 9.3, "centre_eV": -3.47, "lower_mark_eV": -5.1, "upper_mark_eV": -2.3}, "Pt 5d": {"electrons_per_atom": 9.0, "centre_eV": -3.7, "lower_mark_eV": -5.2, "upper_mark_eV": -2.3}, "Al 3p": {"electrons_per_atom": 2.1, "centre_eV": -3.29, "lower_mark_eV": -5.7, "upper_mark_eV": -0.5}}, "states_at_the_fermi_level_per_eV_per_atom": 0.55, "mean_states_per_eV_per_atom_in_ranges_from_the_fermi_level": {"−1.5 to 0 eV": 0.38, "−0.3 to 0 eV": 0.43, "0 to 0.3 eV": 0.64, "0 to 1.5 eV": 0.68}, "shares_at_the_fermi_level_percent": {"La 5d": 31, "Al 3p": 30, "Pt 5d": 8, "Pd 4d": 6, "La 4f": 4, "the rest": 20}, "states_at_the_fermi_level_per_eV_per_atom_of_its_element": {"La 5d": 0.69, "La 4f": 0.098, "Pd 4d": 0.14, "Pt 5d": 0.18, "Al 3p": 0.66}}, "structure": {"cell": {"a": 4.352, "c": 15.267}, "sites": [["La", "3a", 0, 0, 0], ["Pd", "3a", 0, 0, 0.2085], ["Pt", "3a", 0, 0, 0.7911], ["Al", "3a", 0, 0, 0.4941]], "relaxed_in": "r²SCAN", "starting_structure": "a calculated one from the Alexandria database"}, "ground_state": {"method": "r²SCAN", "program": "our DFT code", "energy_above_hull_meV_per_atom": 31, "magnetic_order": "none"}, "notes_on_the_results": {"notes": ["Within 1.5 eV of the Fermi level the density of states, per eV and atom and averaged over about 0.1 eV, is highest (1.06) at +0.80 eV. It stays above half of that from −0.03 to +1.08 eV. Within 1.5 eV of the Fermi level it is lowest (0.29) at −1.15 eV."]}, "run_times": {"this_property": ["Our DFT code, r²SCAN single point with density of states (4 atoms, 10×10×10 k-mesh, 18×18×18 k-mesh for the density of states): 50 s on 4 vCPUs (AMD EPYC)."]}}